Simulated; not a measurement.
{"material": "amorphous Hf₀.₆La₀.₄O₁.₈ on monolayer MoTe₂", "family": "amorphous insulators on monolayer channels", "design": {"channel": "MoTe2", "host": "Hf", "guest": "La", "share": 0.4, "nitrogen": 0}, "what": "one periodic stack of amorphous Hf₀.₆La₀.₄O₁.₈ and monolayer MoTe₂, with two interfaces", "formula": "Hf27La18Mo12H8O85Te24", "method": "A stack is periodic, with one perfect trigonal prismatic sheet of 12 formula units between the two faces of a film of the insulator. The film was melted and quenched alone by the learned potential PET-MAD, with every mass set to 25 u, and four hydrogens on each face, which extra anions balance (two H₂O in an oxide). Restraints kept it within 21 Å, the anions apart, and each hydrogen on an anion near its face. That potential, with D3's dispersion, laid the sheet on the film and set the stack's height. Then r²SCAN+rVV10 relaxed its atoms for up to about eight steps at Γ, and r²SCAN at one other k-point lined up the sheet and the film's middle by the potentials at their atoms. The insulator's edges are medians over 6 cells of the glass alone, which PET-MAD quenched and r²SCAN relaxed. They are from PBE0 with 1/ε∞ of exact exchange, in one snapshot of PET-MAD's zero-point and 300 K vibrations. The sheet is cut from the 2H crystal, as r²SCAN+rVV10 relaxes that. Its edges are the free sheet's in HSE06, each moved as spin–orbit coupling moves r²SCAN's. The code is our DFT code, but for the crystal, the spin–orbit shifts and the glass's ε∞, which are VASP's.", "check_against_measurements": {"summary": "This method failed its check, against 20 barriers for holes by photoemission on MoS₂ and WS₂ of one or more layers. A change of insulator was 1.31 eV off (root mean square), where 0.5 was allowed and predicting no change gives 1.28. The values were 1.0 eV off, and the worst, one each of TiO₂ and ZnO, 2.5 eV. Three changes of channel on silica were 0.95 eV off, against 0.57. Six conduction edges by internal photoemission were from 0.4 eV too low to 1.4 eV too high. These figures are from before hydrogen was tethered to the anions in the melt. The channel's gap, which the barrier for electrons subtracts, is unchecked, as are the density, the permittivity and the bonds.", "properties": {}}, "caveats": ["The barriers rest on the dipoles of the film's faces, which the potential and the assumed amount of hydrogen set, and the standard errors leave that out. The potential feels no long-range field, and nothing keeps a film unpolarised. So a stack's barriers are for the film's middle, between faces whose own can differ by 2 eV. An insulator that is grown on a sheet may meet it quite differently, and its screening of the sheet's gap isn't included.", "A stack has a gap if r²SCAN gives it over 0.3 eV at its one k-point. The others are averaged in, and the mean is unsound if they are the majority.", "By our own rule, a cell is partly crystallised if its cations' strongest Bragg peak is over half a perfect crystal's. Glassy ones have 0.15 to 0.4 of it, and some lie between.", "The hybrid's gaps of these glasses can miss those of real films by about 2 eV either way. Silica's is 9.9 eV against a measured 8.9 (Afanas'ev and Stesmans, 2000).", "The quick quench leaves defects in some films, such as molecules of water, or silicon with under four anions."], "this_stack": {"electron_barrier_ev": 2.59, "hole_barrier_ev": 1.871, "r2scan_gap_at_one_k_point_ev": 1.516}, "mean_of_all_stacks": {"electron_barrier_ev": 2.554, "hole_barrier_ev": 1.907, "percent_with_a_gap": 100.0}, "partly_crystallised": false, "strongest_bragg_peak_of_the_cations": 0.261, "closest_pair_across_without_hydrogen": {"atoms": "Te–O", "angstrom": 3.03}, "hydrogens_on_no_anion": 0, "oxygens_with_two_or_more_hydrogens": 1, "quench_ps": 15.3, "structure_from_learned_potential": {"lattice_angstrom": [[12.271, 0.0, 0.0], [-6.135, 10.627, 0.0], [0.0, 0.0, 24.009]], "sites_fractional": [["Mo", 0.1628, 0.6895, 0.0768], ["Te", 0.8258, 0.3566, 0.9997], ["Te", 0.826, 0.3528, 0.1486], ["Mo", 0.3271, 0.0214, 0.0769], ["Te", 0.9948, 0.6877, 0.0036], ["Te", 0.9941, 0.6878, 0.1515], ["Mo", 0.1598, 0.1871, 0.0773], ["Te", 0.8258, 0.8516, 0.0015], ["Te", 0.8269, 0.8578, 0.1516], ["Mo", 0.3294, 0.5248, 0.0776], ["Te", 0.9959, 0.1889, 0.9998], ["Te", 0.9889, 0.1917, 0.1459], ["Mo", 0.494, 0.8552, 0.0763], ["Te", 0.1652, 0.5255, 0.0007], ["Te", 0.1613, 0.5219, 0.1495], ["Mo", 0.4948, 0.3546, 0.0797], ["Te", 0.1594, 0.0204, 0.0024], ["Te", 0.1598, 0.0195, 0.1517], ["Mo", 0.6596, 0.6879, 0.078], ["Te", 0.3294, 0.3567, 0.0063], ["Te", 0.3245, 0.3547, 0.1537], ["Mo", 0.8247, 0.0204, 0.074], ["Te", 0.495, 0.6884, 0.0022], ["Te", 0.4938, 0.6904, 0.1529], ["Mo", 0.6596, 0.187, 0.0747], ["Te", 0.3272, 0.8553, 0.0016], ["Te", 0.3281, 0.8548, 0.1519], ["Mo", 0.8254, 0.5211, 0.077], ["Te", 0.4915, 0.1893, 0.0018], ["Te", 0.4957, 0.1857, 0.152], ["Mo", 0.9927, 0.8548, 0.0771], ["Te", 0.6577, 0.5194, 0.0032], ["Te", 0.6617, 0.523, 0.1538], ["Mo", 0.9947, 0.3594, 0.0731], ["Te", 0.6587, 0.0201, 0.9996], ["Te", 0.6609, 0.0222, 0.1501], ["O", 0.7072, 0.2114, 0.3057], ["Hf", 0.3873, 0.9542, 0.6361], ["La", 0.0305, 0.5172, 0.4577], ["O", 0.0285, 0.8608, 0.6953], ["O", 0.7179, 0.2536, 0.5694], ["Hf", 0.0677, 0.3759, 0.6976], ["La", 0.5914, 0.5439, 0.3461], ["O", 0.561, 0.3301, 0.342], ["O", 0.5624, 0.6728, 0.2906], ["Hf", 0.1416, 0.8301, 0.4564], ["La", 0.0778, 0.8353, 0.6021], ["La", 0.145, 0.2386, 0.8065], ["O", 0.1974, 0.1577, 0.6695], ["O", 0.8677, 0.2733, 0.4662], ["La", 0.7264, 0.5934, 0.6496], ["O", 0.2221, 0.7246, 0.4516], ["O", 0.2941, 0.2757, 0.8768], ["Hf", 0.3373, 0.108, 0.5103], ["La", 0.4776, 0.2851, 0.8394], ["Hf", 0.8246, 0.8949, 0.5653], ["Hf", 0.8918, 0.4353, 0.5988], ["O", 0.2517, 0.768, 0.6275], ["O", 0.2944, 0.9827, 0.5737], ["O", 0.4885, 0.3616, 0.6608], ["O", 0.6231, 0.7866, 0.5244], ["O", 0.6568, 0.6434, 0.7352], ["Hf", 0.8766, 0.1164, 0.4554], ["O", 0.9735, 0.6727, 0.4231], ["O", 0.9909, 0.1792, 0.7157], ["O", 0.8214, 0.5572, 0.7313], ["O", 0.5139, 0.7328, 0.4014], ["O", 0.7798, 0.7586, 0.3705], ["O", 0.7093, 0.8921, 0.6272], ["O", 0.0958, 0.9075, 0.3887], ["O", 0.9865, 0.0051, 0.6104], ["Hf", 0.3244, 0.7166, 0.7195], ["O", 0.9291, 0.414, 0.3519], ["O", 0.3623, 0.3015, 0.7627], ["O", 0.8527, 0.4618, 0.5216], ["O", 0.3104, 0.1674, 0.2825], ["O", 0.3389, 0.9778, 0.4542], ["O", 0.8263, 0.9337, 0.7376], ["O", 0.9561, 0.4356, 0.743], ["Hf", 0.1551, 0.9024, 0.7685], ["La", 0.4875, 0.0105, 0.7897], ["O", 0.6396, 0.4738, 0.5581], ["O", 0.6893, 0.9727, 0.4344], ["La", 0.8146, 0.6245, 0.4948], ["O", 0.7422, 0.4306, 0.4322], ["O", 0.522, 0.9386, 0.5925], ["O", 0.4526, 0.6927, 0.7643], ["La", 0.9194, 0.2719, 0.283], ["O", 0.3737, 0.6751, 0.5462], ["Hf", 0.0979, 0.0569, 0.4277], ["La", 0.8596, 0.9465, 0.3172], ["O", 0.0163, 0.489, 0.2488], ["O", 0.6198, 0.6053, 0.4505], ["Hf", 0.7147, 0.2892, 0.4836], ["Hf", 0.2237, 0.2772, 0.2969], ["O", 0.9135, 0.9891, 0.4116], ["La", 0.726, 0.3363, 0.7442], ["O", 0.7183, 0.7461, 0.8331], ["O", 0.6323, 0.2001, 0.8423], ["O", 0.5299, 0.2127, 0.5121], ["Hf", 0.9514, 0.7127, 0.3443], ["O", 0.9289, 0.3102, 0.6349], ["Hf", 0.2278, 0.5939, 0.6004], ["O", 0.6643, 0.9368, 0.3046], ["O", 0.2759, 0.4061, 0.5167], ["O", 0.0347, 0.1261, 0.2654], ["Hf", 0.5325, 0.7734, 0.598], ["O", 0.1428, 0.3861, 0.2905], ["Hf", 0.6649, 0.0658, 0.3607], ["Hf", 0.649, 0.7933, 0.7728], ["O", 0.94, 0.1825, 0.8279], ["O", 0.1367, 0.9891, 0.499], ["La", 0.4332, 0.843, 0.4604], ["O", 0.8582, 0.1397, 0.3627], ["Hf", 0.7, 0.7989, 0.4384], ["O", 0.1494, 0.5701, 0.6852], ["O", 0.7315, 0.1506, 0.7228], ["O", 0.0666, 0.1874, 0.4734], ["Hf", 0.4955, 0.7729, 0.3223], ["O", 0.6338, 0.1882, 0.4102], ["O", 0.4912, 0.147, 0.6451], ["La", 0.4871, 0.5239, 0.5299], ["Hf", 0.0158, 0.0197, 0.6962], ["O", 0.1992, 0.4141, 0.6331], ["O", 0.0701, 0.5067, 0.5584], ["O", 0.9848, 0.73, 0.7915], ["O", 0.5036, 0.198, 0.7574], ["O", 0.3617, 0.4038, 0.3428], ["O", 0.3181, 0.6788, 0.2978], ["Hf", 0.3713, 0.1915, 0.6995], ["Hf", 0.7814, 0.6352, 0.798], ["O", 0.7963, 0.5485, 0.3242], ["O", 0.7268, 0.3938, 0.6459], ["O", 0.4785, 0.9339, 0.365], ["O", 0.551, 0.6156, 0.6169], ["O", 0.0825, 0.6804, 0.3208], ["O", 0.3887, 0.66, 0.6556], ["O", 0.8578, 0.6734, 0.8867], ["La", 0.4191, 0.1374, 0.3701], ["Hf", 0.8238, 0.0878, 0.7695], ["La", 0.412, 0.4916, 0.7049], ["La", 0.1634, 0.2367, 0.5765], ["O", 0.191, 0.7502, 0.7533], ["Hf", 0.1453, 0.5555, 0.3183], ["Hf", 0.5651, 0.2996, 0.5935], ["O", 0.104, 0.0387, 0.7727], ["O", 0.6669, 0.4587, 0.8186], ["O", 0.449, 0.8948, 0.7062], ["O", 0.1685, 0.5035, 0.3958], ["Hf", 0.7433, 0.3709, 0.3542], ["O", 0.8371, 0.0605, 0.5364], ["O", 0.2879, 0.9923, 0.703], ["O", 0.2987, 0.9844, 0.821], ["O", 0.3659, 0.2513, 0.5635], ["O", 0.8428, 0.8323, 0.4897], ["O", 0.655, 0.9525, 0.8015], ["O", 0.2102, 0.417, 0.7506], ["O", 0.8486, 0.7463, 0.5881], ["O", 0.1409, 0.1854, 0.3637], ["O", 0.9627, 0.6058, 0.6415], ["La", 0.2397, 0.374, 0.4245], ["O", 0.303, 0.182, 0.4374], ["O", 0.0422, 0.7315, 0.5219], ["La", 0.7398, 0.106, 0.6216], ["O", 0.9618, 0.835, 0.2807], ["Hf", 0.0107, 0.6153, 0.7239], ["H", 0.0363, 0.0992, 0.2278], ["H", 0.9695, 0.532, 0.2542], ["H", 0.0378, 0.8755, 0.259], ["H", 0.3698, 0.184, 0.2529], ["H", 0.9475, 0.7211, 0.8791], ["H", 0.8332, 0.7335, 0.899], ["H", 0.6868, 0.2067, 0.8725], ["H", 0.2765, 0.2764, 0.9159]]}, "structure_after_r2scan": {"lattice_angstrom": [[12.271, 0.0, 0.0], [-6.135, 10.627, 0.0], [0.0, 0.0, 24.009]], "sites_fractional": [["Mo", 0.191, 0.7717, 0.0707], ["Te", 0.8544, 0.44, 0.9941], ["Te", 0.8527, 0.4373, 0.1438], ["Mo", 0.3532, 0.1042, 0.0706], ["Te", 0.0236, 0.7725, 0.997], ["Te", 0.0217, 0.7698, 0.145], ["Mo", 0.1868, 0.2694, 0.071], ["Te", 0.8522, 0.9347, 0.9957], ["Te", 0.8515, 0.9373, 0.1447], ["Mo", 0.3536, 0.6072, 0.0719], ["Te", 0.0228, 0.2728, 0.9948], ["Te", 0.0196, 0.275, 0.1429], ["Mo", 0.5233, 0.9399, 0.0707], ["Te", 0.1905, 0.6073, 0.9947], ["Te", 0.1875, 0.6058, 0.1465], ["Mo", 0.5224, 0.4389, 0.0722], ["Te", 0.1851, 0.1024, 0.9958], ["Te", 0.1874, 0.1027, 0.1455], ["Mo", 0.684, 0.7684, 0.0716], ["Te", 0.355, 0.4406, 0.9993], ["Te", 0.3533, 0.4373, 0.1469], ["Mo", 0.8536, 0.105, 0.0691], ["Te", 0.5201, 0.7713, 0.996], ["Te", 0.5198, 0.7727, 0.1471], ["Mo", 0.6881, 0.2702, 0.0691], ["Te", 0.3561, 0.9391, 0.9955], ["Te", 0.356, 0.9388, 0.146], ["Mo", 0.8517, 0.6045, 0.0701], ["Te", 0.5198, 0.2719, 0.9961], ["Te", 0.5226, 0.2701, 0.1453], ["Mo", 0.0205, 0.9377, 0.0711], ["Te", 0.6844, 0.6038, 0.9961], ["Te", 0.6881, 0.6047, 0.1474], ["Mo", 0.023, 0.4425, 0.0693], ["Te", 0.6881, 0.104, 0.9941], ["Te", 0.6901, 0.1066, 0.1452], ["O", 0.7012, 0.1913, 0.3067], ["Hf", 0.3764, 0.9266, 0.6364], ["La", 0.0205, 0.499, 0.4611], ["O", 0.0261, 0.8378, 0.6975], ["O", 0.709, 0.2299, 0.57], ["Hf", 0.0591, 0.3512, 0.7003], ["La", 0.5804, 0.5228, 0.3503], ["O", 0.5505, 0.3057, 0.3421], ["O", 0.5456, 0.6443, 0.2925], ["Hf", 0.1332, 0.8075, 0.4573], ["La", 0.0675, 0.8099, 0.6028], ["La", 0.1394, 0.2148, 0.809], ["O", 0.1892, 0.1315, 0.6706], ["O", 0.8596, 0.2541, 0.4682], ["La", 0.7165, 0.5651, 0.6513], ["O", 0.2162, 0.7054, 0.452], ["O", 0.298, 0.2758, 0.8803], ["Hf", 0.3277, 0.0839, 0.5122], ["La", 0.4618, 0.249, 0.8395], ["Hf", 0.8138, 0.8706, 0.5688], ["Hf", 0.8824, 0.4087, 0.6009], ["O", 0.2383, 0.742, 0.6271], ["O", 0.284, 0.9585, 0.5753], ["O", 0.481, 0.3367, 0.6621], ["O", 0.6152, 0.7641, 0.5266], ["O", 0.6475, 0.6164, 0.7376], ["Hf", 0.8658, 0.0958, 0.4599], ["O", 0.9641, 0.653, 0.424], ["O", 0.9846, 0.1548, 0.719], ["O", 0.8162, 0.5344, 0.7339], ["O", 0.5105, 0.7152, 0.4029], ["O", 0.7758, 0.7413, 0.371], ["O", 0.6975, 0.8681, 0.6306], ["O", 0.0854, 0.8866, 0.3903], ["O", 0.9764, 0.9796, 0.6133], ["Hf", 0.3173, 0.6891, 0.7225], ["O", 0.9207, 0.3975, 0.3512], ["O", 0.3502, 0.2711, 0.7629], ["O", 0.8422, 0.4394, 0.5245], ["O", 0.3115, 0.1604, 0.28], ["O", 0.3323, 0.9564, 0.4556], ["O", 0.82, 0.907, 0.74], ["O", 0.9511, 0.4139, 0.7459], ["Hf", 0.1522, 0.8808, 0.7706], ["La", 0.4854, 0.987, 0.7874], ["O", 0.6302, 0.4481, 0.5593], ["O", 0.6802, 0.9549, 0.4378], ["La", 0.8058, 0.6029, 0.497], ["O", 0.7358, 0.4113, 0.4332], ["O", 0.5097, 0.9121, 0.5914], ["O", 0.4455, 0.6667, 0.7666], ["La", 0.9151, 0.2579, 0.2849], ["O", 0.364, 0.6492, 0.5477], ["Hf", 0.0862, 0.0315, 0.4316], ["La", 0.8667, 0.9401, 0.3209], ["O", 0.0265, 0.4729, 0.2472], ["O", 0.6165, 0.5879, 0.4515], ["Hf", 0.7056, 0.2693, 0.4847], ["Hf", 0.2122, 0.2529, 0.3012], ["O", 0.8979, 0.9641, 0.4171], ["La", 0.7201, 0.3123, 0.7466], ["O", 0.7087, 0.7188, 0.8365], ["O", 0.6233, 0.1737, 0.8431], ["O", 0.5202, 0.1881, 0.5124], ["Hf", 0.9386, 0.6917, 0.3454], ["O", 0.9185, 0.2839, 0.6384], ["Hf", 0.2182, 0.5695, 0.6023], ["O", 0.6644, 0.9169, 0.3078], ["O", 0.2686, 0.3804, 0.5176], ["O", 0.0247, 0.1194, 0.2604], ["Hf", 0.5227, 0.7483, 0.5999], ["O", 0.1391, 0.3681, 0.2984], ["Hf", 0.6608, 0.0471, 0.362], ["Hf", 0.642, 0.7672, 0.7754], ["O", 0.9325, 0.1522, 0.8312], ["O", 0.1261, 0.962, 0.5017], ["La", 0.4279, 0.8223, 0.4633], ["O", 0.8543, 0.1234, 0.3658], ["Hf", 0.6984, 0.7831, 0.4395], ["O", 0.1419, 0.5461, 0.6872], ["O", 0.7223, 0.1231, 0.7261], ["O", 0.0548, 0.1621, 0.4769], ["Hf", 0.4912, 0.7545, 0.3242], ["O", 0.6272, 0.1692, 0.4109], ["O", 0.4846, 0.1195, 0.645], ["La", 0.4797, 0.502, 0.5305], ["Hf", 0.0089, 0.9941, 0.6987], ["O", 0.1913, 0.3891, 0.636], ["O", 0.0598, 0.4773, 0.5604], ["O", 0.9813, 0.7081, 0.794], ["O", 0.4988, 0.1748, 0.7562], ["O", 0.3482, 0.3727, 0.3503], ["O", 0.3123, 0.6648, 0.3018], ["Hf", 0.3638, 0.1656, 0.6996], ["Hf", 0.7674, 0.604, 0.7998], ["O", 0.7834, 0.5279, 0.3255], ["O", 0.7176, 0.3668, 0.6482], ["O", 0.4741, 0.9178, 0.3655], ["O", 0.5407, 0.5901, 0.6185], ["O", 0.0693, 0.6588, 0.3208], ["O", 0.3783, 0.6349, 0.6571], ["O", 0.8628, 0.6553, 0.8847], ["La", 0.4098, 0.1116, 0.3723], ["Hf", 0.818, 0.0613, 0.7719], ["La", 0.4013, 0.4642, 0.7055], ["La", 0.1549, 0.2123, 0.5794], ["O", 0.1873, 0.7285, 0.7554], ["Hf", 0.1403, 0.5399, 0.3215], ["Hf", 0.5553, 0.2735, 0.5944], ["O", 0.0985, 0.0151, 0.7751], ["O", 0.6547, 0.4291, 0.8204], ["O", 0.4418, 0.8659, 0.7055], ["O", 0.1588, 0.4864, 0.3995], ["Hf", 0.7336, 0.3506, 0.355], ["O", 0.8265, 0.0374, 0.5403], ["O", 0.2837, 0.9676, 0.7048], ["O", 0.2994, 0.9731, 0.8221], ["O", 0.3574, 0.2248, 0.5666], ["O", 0.8353, 0.8106, 0.4932], ["O", 0.6477, 0.9263, 0.8038], ["O", 0.2016, 0.3925, 0.7533], ["O", 0.838, 0.7214, 0.5905], ["O", 0.1179, 0.1474, 0.3632], ["O", 0.9534, 0.5793, 0.6432], ["La", 0.2183, 0.3475, 0.4267], ["O", 0.2881, 0.1548, 0.4396], ["O", 0.0362, 0.7039, 0.5224], ["La", 0.7237, 0.0802, 0.6242], ["O", 0.9575, 0.8198, 0.2819], ["Hf", 0.0055, 0.5934, 0.7255], ["H", 0.0235, 0.095, 0.2222], ["H", 0.984, 0.521, 0.2504], ["H", 0.0379, 0.8598, 0.2633], ["H", 0.3936, 0.2082, 0.2629], ["H", 0.9446, 0.6969, 0.8643], ["H", 0.8394, 0.7195, 0.8908], ["H", 0.6773, 0.1766, 0.8729], ["H", 0.3141, 0.3407, 0.9073]]}, "definitions": "The barrier for holes is the channel's valence edge less the insulator's, and that for electrons is the insulator's conduction edge less the channel's. By our own rule, the glass's valence edge passes over one filled level for every 20 anions, which in oxides usually puts it 0.2 to 0.7 eV under the highest, and with nitrogen can put it further. Its conduction edge passes over up to as many empty levels that are spread over fewer than ten atoms.", "run_times": ["r²SCAN and HSE06 on the channel in our DFT code, 2 runs (3 to 12 atoms): 17 to 235 s each on 16 vCPUs (AMD EPYC, Intel Xeon).", "melt, quench and vibrations of the glass with PET-MAD, 6 runs (98 atoms): 1,473 to 1,861 s each on 4 vCPUs (AMD EPYC).", "r²SCAN relaxation of the glass in our DFT code, 6 runs (98 atoms): 194 to 507 s each on 16 vCPUs (AMD EPYC, Intel Xeon).", "levels of the glass in our DFT code, once with HSE06 and twice with dielectric-dependent PBE0, 6 runs (98 atoms): 481 to 1,260 s each on 16 vCPUs (AMD EPYC, Intel Xeon).", "melt and quench of the film with PET-MAD, 16 runs (138 atoms): 2,335 to 3,879 s each on 4 vCPUs (AMD EPYC).", "relaxation of the sheet on the film with PET-MAD and D3, 16 runs (174 atoms): 405 to 807 s each on 4 vCPUs (AMD EPYC).", "r²SCAN+rVV10 relaxation of the stack in our DFT code, 16 runs (174 atoms): 125 to 255 s each on 16 vCPUs (AMD EPYC, Intel Xeon)."]}